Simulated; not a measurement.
{"formula": "Cs2CuCl4", "space_group": "Pnma", "property": "effective masses", "method": {"name": "r²SCAN+rVV10 without spin–orbit coupling or phonons, as the bare bands' conductivity masses, averaged over each edge's carriers at 300 K", "program": "The DFT code and BoltzTraP2 26.3.1", "known_error": "We have no test on magnets or on bands as narrow as its electrons', whose masses depend strongly on the functional, and whose real carriers often hop as small polarons."}, "notes": ["A carrier's mass is the harmonic mean over directions.", "The distance to the next band is the least at one k-point, among the states within 0.1 eV of the edge.", "A density-of-states mass is that of one band with both spins which would hold as many carriers.", "The moments are held in their order, which a real crystal may have lost at 300 K. Another order, even of nearly the same energy, can halve or double a heavy mass.", "Values are capped at 50 mₑ. A heavier mass is only rough, and the interpolation's noise can make it far too light.", "The remaining notes are on the crystal's structure and ground state.", "A real form can lie above another if it is made at high pressure or temperature. DFT can also misrank two forms, as r²SCAN puts rutile above anatase, and hcp Co above bcc.", "Without a U, the gap in r²SCAN+rVV10 of a compound with moments on an open d shell can be several times too narrow.", "r²SCAN+rVV10 can choose the wrong magnetic order, or give one to a crystal that really has none."], "caution": "Some of these results are doubtful; see the notes after them.", "values": {"electron_mass_mₑ": 6.2, "electron_masses_by_direction_mₑ": {"along b": 2.6, "along c": 10, "along a": "over 50"}, "electron_density_of_states_mass_mₑ": 4.2, "effective_density_of_conduction_states_at_300_K_per_cm3": 2.2e+20, "conduction_bottom_at": "Γ", "distance_to_the_next_conduction_band_of_its_spin_eV": 0.0, "distance_to_the_conduction_bottom_of_the_other_spin_eV": 0.06, "hole_mass_mₑ": 2.1, "hole_masses_by_direction_mₑ": {"along b": 0.72, "along a": 47, "along c": "over 50"}, "hole_density_of_states_mass_mₑ": 3.7, "effective_density_of_valence_states_at_300_K_per_cm3": 1.8e+20, "valence_top_at": "Γ", "distance_to_the_next_valence_band_of_its_spin_eV": 0.01, "distance_to_the_valence_top_of_the_other_spin_eV": 0.04}, "structure": {"cell": {"a": 9.673, "b": 7.49, "c": 12.2}, "sites": [["Cs", "4c", 0.0091, 0.25, 0.1702], ["Cs", "4c", 0.1323, 0.25, 0.6059], ["Cu", "4c", 0.2308, 0.25, 0.9189], ["Cl", "4c", 0.0031, 0.25, 0.8787], ["Cl", "4c", 0.3491, 0.25, 0.077], ["Cl", "8d", 0.2067, 0.0167, 0.357]], "relaxed_in": "r²SCAN+rVV10", "starting_structure": "a measured one from the Crystallography Open Database"}, "ground_state": {"method": "r²SCAN+rVV10", "program": "dft", "energy_above_hull_meV_per_atom": 14, "magnetic_order": "ferrimagnetic", "kind_of_order_is_decided_in_this_method": false}, "notes_on_the_results": {"notes": ["Electrons, whose edge lies at Γ: 2.60 mₑ along b, 10.1 along c and over 460 along a, with a harmonic mean of 6.18. Their density-of-states mass, that of one band with both spins which would hold as many carriers as all their valleys do, is 4.21 mₑ. At the edge's own wavevector, the next band of its spin lies 0.07 eV higher. Among the states within 0.1 eV of the edge, that vertical distance falls to zero. The other spin's edge lies about 0.06 eV higher.", "Holes, whose edge lies at Γ: 0.72 mₑ along b, 47.4 along a and 430 along c, with a harmonic mean of 2.12. Their density-of-states mass, that of one band with both spins which would hold as many carriers as all their valleys do, is 3.67 mₑ. At the edge's own wavevector, the next band of its spin lies 0.05 eV lower. Among the states within 0.1 eV of the edge, that vertical distance falls to about 0.01 eV. The other spin's edge lies about 0.04 eV lower.", "The gap of these bands, 0.73 eV, is well under HSE06's, 2.55, but HSE06 can overstate the gaps of such compounds, so either may be the nearer.", "The remaining notes are on the crystal's structure and ground state.", "The crystal lies 14 meV per atom above another structure of this formula, one built by analogy in space group Cmce.", "The magnetic order is undecided, since the lowest states are too close to rank with confidence.", "The gap depends on the order: in r²SCAN+rVV10 and on the same k-points, another state, with opposed spins and no net moment, has a gap that is 0.16 eV wider."]}, "run_times": {"this_property": ["r²SCAN+rVV10 single point with band energies, 8 runs (28 atoms, 48 k-points, spin-polarised): from 55 s (bands at 1 k-point) to 6.2 min (bands at 251 k-points) on 16 vCPUs (AMD EPYC), summing to 30 min.", "BoltzTraP2, band interpolation and Boltzmann transport (28 atoms, 17 bands, 413 irreducible k-points): 5 s on 4 vCPUs (AMD EPYC).", "Together these used 8.1 vCPU-hours."]}}